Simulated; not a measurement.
{"formula": "Sr2Bi2O2S3", "space_group": "C2/m", "property": "refractive index and optical absorption", "method": {"name": "r²SCAN by independent particles, moved to HSE06's gap, without excitons, local fields, phonons or spin–orbit coupling", "program": "dft", "known_error": "In our tests on 54 crystals with direct gaps over 1.2 eV, it missed the refractive index measured below the gap by 3% on average, while Abbe numbers were about a quarter too high, and absorption near the edge was often only half the measured."}, "notes": ["If p, d or f levels of Bi form a band edge, spin–orbit coupling mixes them, which can shrink the spread between polarisations.", "The onsets share the error of HSE06's gap. In our tests on 56 compounds of Tl, Pb or Bi, HSE06 without spin–orbit coupling missed the measured gap by 0.5 eV on average, and was usually too wide.", "Coordinates of k are in the reciprocal axes of the conventional cell.", "The remaining notes are on the crystal's structure and ground state.", "Without spin–orbit coupling, the gap in r²SCAN of a compound of Pb, Bi or Po can be far wider than the real one, as it is in PbTe and Bi₂Te₃.", "With spin–orbit coupling a gap in r²SCAN is usually too narrow, so it needn't be nearer the real one than the gap without."], "caution": "Some of these results are doubtful; see the notes after them.", "structure": {"cell": {"a": 13.143, "b": 3.981, "c": 9.514, "beta": 124.19}, "sites": [["Sr", "4i", 0.0981, 0, 0.3913], ["Bi", "4i", 0.3079, 0, 0.8642], ["O", "4i", 0.313, 0, 0.6509], ["S", "2a", 0, 0, 0], ["S", "4i", 0.3705, 0, 0.2865]], "relaxed_in": "r²SCAN", "starting_structure": "a calculated one, made by putting other elements into a structure from the Materials Project or the Crystallography Open Database and relaxing it with the learned potential PET-OMat"}, "values": {"refractive_index_at_long_wavelengths": 2.71, "electronic_permittivity": 7.35, "refractive_index_at_589_nm": 3.08, "refractive_index_at_589_nm_by_polarisation": {"at 4° from c": 2.33, "along b": 3.38, "nearly perpendicular to the bc plane": 3.41}, "birefringence_at_long_wavelengths": 0.706, "birefringence_at_589_nm": 1.079, "abbe_number": null, "onset_of_direct_absorption_at_1_per_μm_eV": 2.23, "onset_above_band_gap_eV": 0.15, "onset_of_direct_absorption_at_10_per_μm_eV": 3.01, "direct_absorption_at_589_nm_per_μm": 0, "efficiency_of_an_ideal_solar_cell_0.5_μm_thick_by_direct_absorption_percent": 16.1}, "ground_state": {"method": "r²SCAN", "program": "dft", "energy_above_hull_meV_per_atom": 0, "magnetic_order": "none"}, "notes_on_the_results": {"notes": ["Every transition is moved up by 0.29 eV, which makes the least direct gap 2.17 eV, as in HSE06. The band gap in HSE06 is 2.08 eV, and without phonons nothing is absorbed between the two.", "The transition across r²SCAN's least direct gap, at the zone-boundary point k = (1, 0, 0), is allowed: its Kane energy 2|p|²/m is 1.47 eV, as a mean over polarisations.", "Some polarisation reaches 1 per μm at 2.18 eV, and at 3.16 eV all of them do, a spread of 0.98 eV. The first polarisation lies nearly perpendicular to the bc plane and the last at 8° from c, 90° apart.", "Up to 9 eV, the mean ε₂, smoothed, has peaks of 14 at 3.6 eV and 5.8 at 7.2 eV.", "The mean index rises by 0.3710 from 656 to 486 nm, for an Abbe number of 5.6, which doesn't count, since the crystal absorbs at or near those wavelengths.", "Sunlight (AM1.5G) offers 12.9 mA/cm² above the band gap of 2.08 eV, of which a film 500 nm thick on a mirror, with no reflection at its front, absorbs 9.9 by direct transitions. With only the radiative loss of a perfect absorber with that gap, a film's efficiency would be 16.1%.", "Spin–orbit coupling, which is left out, narrows the least direct gap by 0.45 eV, and may move the onsets by as much. The absorption at 589 nm could then be much stronger. A solar cell's efficiency could be far from this one."]}, "run_times": {"this_property": ["HSE06 single point with band energies (9 atoms, 54 k-points, bands at 6 k-points): 25 s on 16 vCPUs (AMD EPYC).", "r²SCAN single point with independent-particle optics, 2 runs (9 atoms, 108 k-points): 16 s (1 k-point for the optics, 26 empty bands) and 4.6 min (49 empty bands) on 4 vCPUs (AMD EPYC).", "Together these used 26 vCPU-minutes."]}}